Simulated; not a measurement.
{"formula": "Ca2Au2In3Ga", "space_group": "Cm", "property": "orbital make-up of the electronic states", "method": {"name": "r²SCAN, with Löwdin's projections of the states", "program": "our DFT code", "known_error": "In our tests on 61 crystals, our DFT code and VASP agreed within 0.05 eV on a centre and 1 point on a share nine times in ten, but another choice of orbitals often changes a share by 10 to 60% of itself, and typically moves a centre by 0.1 eV, or by 0.3 for an early metal's d and 0.7 for a metal's p."}, "notes": ["Our DFT code projects the states on free atoms' orbitals, made orthogonal by Löwdin's method, and our own script averages over energy, so counts and shares are approximate.", "A shell's centre is the mean energy of the middle 80% of its filled states, over all its element's atoms, and its marks are the means around their 10% and 90% points. Its count includes its share of the bonds, so a formally empty shell has one too.", "Energies are from the Fermi level, and states are counted down to −12 eV, or −17 for In 5s, In 5p, Ga 4s and Ga 4p. A shell may have gaps between its marks, so its centre is a mean and needn't be a level. Weight in a distant band can pull a mark far out, and the centre too.", "Densities of states are of both spins, and are converged to about 5%, except beside narrow peaks and in dips. Those at the Fermi level are averaged over about 0.1 eV, so beside a steep edge they take in its tail.", "The rest of the states lies in shells that aren't named, such as most elements' outer s, or in no orbital, as between the atoms. Most metals' empty p shells aren't projected on, so their neighbours' counts and shares take in part of that weight.", "The empty d shell of Ca is projected on for the shares, and not for the counts.", "The d shell of Ca is wide enough to take in part of the neighbours' states, so its weight at the Fermi level can be too high.", "These states are calculated without spin–orbit coupling, which would split Au 5d and In 5p."], "structure": {"cell": {"a": 10.72, "b": 4.567, "c": 7.394, "beta": 91.24}, "sites": [["Ca", "2a", 0, 0, 0], ["Ca", "2a", 0.1595, 0, 0.5246], ["Au", "2a", 0.2828, 0, 0.9828], ["Au", "2a", 0.8667, 0, 0.5164], ["In", "2a", 0.4389, 0, 0.3016], ["In", "2a", 0.4574, 0, 0.703], ["In", "2a", 0.7125, 0, 0.199], ["Ga", "2a", 0.7173, 0, 0.8078]], "relaxed_in": "r²SCAN", "starting_structure": "a calculated one from the Open Quantum Materials Database"}, "values": {"filled_shells": {"Au 5d": {"electrons_per_atom": 9.6, "centre_eV": -5.15, "lower_mark_eV": -6.0, "upper_mark_eV": -4.1}, "In 5s": {"electrons_per_atom": 1.3, "centre_eV": -5.77, "lower_mark_eV": -8.6, "upper_mark_eV": -1.7}, "In 5p": {"electrons_per_atom": 2.5, "centre_eV": -2.91, "lower_mark_eV": -7.0, "upper_mark_eV": -0.5}, "Ga 4s": {"electrons_per_atom": 1.3, "centre_eV": -6.39, "lower_mark_eV": -8.9, "upper_mark_eV": -1.8}, "Ga 4p": {"electrons_per_atom": 2.6, "centre_eV": -2.94, "lower_mark_eV": -6.7, "upper_mark_eV": -0.6}}, "states_at_the_fermi_level_per_eV_per_atom": 0.27, "mean_states_per_eV_per_atom_in_ranges_from_the_fermi_level": {"−1.5 to 0 eV": 0.43, "−0.3 to 0 eV": 0.32, "0 to 0.3 eV": 0.26, "0 to 1.5 eV": 0.32}, "shares_at_the_fermi_level_percent": {"In 5p": 38, "Ca 3d": 26, "Ga 4p": 12, "In 5s": 6, "Au 5d": 5, "Ga 4s": 2, "the rest": 11}, "states_at_the_fermi_level_per_eV_per_atom_of_its_element": {"Ca 3d": 0.28, "Au 5d": 0.052, "In 5s": 0.045, "In 5p": 0.27, "Ga 4s": 0.048, "Ga 4p": 0.26}}, "ground_state": {"method": "r²SCAN", "program": "our DFT code", "energy_above_hull_meV_per_atom": 9, "magnetic_order": "none"}, "notes_on_the_results": {"notes": ["Within 1.5 eV of the Fermi level the density of states, per eV and atom and averaged over about 0.1 eV, is highest (0.54) at −1.20 eV. It stays above half of that from −1.83 to −0.03 eV, which reaches beyond those 1.5 eV. Within 1.5 eV of the Fermi level it is lowest (0.25) at +0.45 eV."]}, "run_times": {"this_property": ["Our DFT code, r²SCAN single point with density of states, 2 runs (8 atoms, 405 k-points, 2,304-point k-mesh for the density of states): 65 to 66 s each on 16 vCPUs (AMD EPYC).", "Of these, the runs added for the analysis of the shells (methods run: r²SCAN) used 17 vCPU-minutes.", "Of these, the runs added for the analysis of the Fermi level (methods run: r²SCAN) used 18 vCPU-minutes.", "A calculation may also rest on runs that weren't added for it."]}}